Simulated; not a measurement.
{"series": "Permittivity and gap: perovskite CaTiO₃ with n times 1 La for Ca and 1 Al for Ti, with its cations in a quasi-random order, stress-free", "what_changes": "the share", "about": "These values are gathered from the members' own records, and the series may have further members that aren't given here. A pair of members is compared in the methods that have both. The methods disagree on it if two put it in opposite orders, each by more than any stated margin, and it's otherwise too close to tell if one is within that margin. Signs are counted likewise. A percentage is null where the mean size is within the margin. Agreement between methods doesn't show that they're right.", "quantities": [{"quantity": "1000 over the mean static permittivity", "methods_and_checks": [{"for": ["n = 0"], "about": "DFT in VASP at 0 K, in small ordered cells, from structures that the learned potential PET-MAD proposed. Each functional has its own relaxations. A ferroelectric cell's permittivity is that of one frozen domain. So a dopant or strain that makes it more polar can lower it here, and yet raise it at room temperature, by bringing the Curie point nearer. No such permittivity has a check against measurements. Of the checks against measurements that bear on such cells, r²SCAN+rVV10 passed 2 and missed 2, as the members' records say. Undoped CaTiO₃'s permittivity in r²SCAN+rVV10 is about 290 to 590 along its axes, against a measured 170 at room temperature (quoted by Železný and others)."}, {"for": ["n = 1 in 8 formula units, Ca₇LaTi₇AlO₂₄", "n = 2 in 8 formula units, Ca₆La₂Ti₆Al₂O₂₄", "n = 3 in 8 formula units, Ca₅La₃Ti₅Al₃O₂₄", "n = 4 in 8 formula units, Ca₄La₄Ti₄Al₄O₂₄"], "about": "DFT in VASP at 0 K, in small ordered cells, from structures that the learned potential PET-MAD proposed. Each functional has its own relaxations. A ferroelectric cell's permittivity is that of one frozen domain. So a dopant or strain that makes it more polar can lower it here, and yet raise it at room temperature, by bringing the Curie point nearer. No such permittivity has a check against measurements. Of the checks against measurements that bear on such cells, r²SCAN+rVV10 passed 2 and missed 3, as the members' records say. It missed the check of changes with doping and alloying. A doped cell is one arrangement in one shape of cell, either of which can decide the sign of a change. Undoped CaTiO₃'s permittivity in r²SCAN+rVV10 is about 290 to 590 along its axes, against a measured 170 at room temperature (quoted by Železný and others)."}, {"for": ["n = 6 in 8 formula units, Ca₂La₆Ti₂Al₆O₂₄"], "about": "DFT in VASP at 0 K, in small ordered cells, from structures that the learned potential PET-MAD proposed. Each functional has its own relaxations. A ferroelectric cell's permittivity is that of one frozen domain. So a dopant or strain that makes it more polar can lower it here, and yet raise it at room temperature, by bringing the Curie point nearer. No such permittivity has a check against measurements. Of the checks against measurements that bear on such cells, r²SCAN+rVV10 passed 2 and missed 1, as the members' records say. It missed the check of changes with doping and alloying. A doped cell is one arrangement in one shape of cell, either of which can decide the sign of a change. Undoped CaTiO₃'s permittivity in r²SCAN+rVV10 is about 290 to 590 along its axes, against a measured 170 at room temperature (quoted by Železný and others)."}], "members": [{"member": "n = 0", "note": "In PBEsol a direction is too flat to resolve, so the value may be as low as 0. Its own record lists a doubt.", "r²SCAN+rVV10": 2.0, "PBEsol": 0.2, "LDA": 5.2}, {"member": "n = 1 in 8 formula units, Ca₇LaTi₇AlO₂₄", "note": "By formal charges, its ions' shifts give a polarisation in µC/cm² of 1.9 in r²SCAN+rVV10, 3.1 in PBEsol and 0.9 in the LDA. Its own record lists a doubt.", "r²SCAN+rVV10": 4.0, "PBEsol": 3.6, "LDA": 7.4}, {"member": "n = 2 in 8 formula units, Ca₆La₂Ti₆Al₂O₂₄", "note": "As the cell repeats, its added La and Al atoms form endless rows of sites under 4 Å apart. By formal charges, its ions' shifts give a polarisation in µC/cm² of 5.6 in r²SCAN+rVV10, 5.9 in PBEsol and 4.1 in the LDA. Its own record lists a doubt.", "r²SCAN+rVV10": 11.5, "PBEsol": 10.6, "LDA": 13.3}, {"member": "n = 3 in 8 formula units, Ca₅La₃Ti₅Al₃O₂₄", "note": "As the cell repeats, its added La and Al atoms form endless sheets of sites under 4 Å apart. By formal charges, its ions' shifts give a polarisation in µC/cm² of 4.9 in r²SCAN+rVV10, 5.5 in PBEsol and 4 in the LDA. Its own record lists a doubt.", "r²SCAN+rVV10": 15.7, "PBEsol": 14.9, "LDA": 17.3}, {"member": "n = 4 in 8 formula units, Ca₄La₄Ti₄Al₄O₂₄", "note": "As the cell repeats, its added La and Al atoms form an endless network of sites under 4 Å apart. By formal charges, its ions' shifts give a polarisation in µC/cm² of 0.8 in r²SCAN+rVV10, 1.1 in PBEsol and 0.8 in the LDA. Its own record lists a doubt.", "r²SCAN+rVV10": 22.6, "PBEsol": 20.9, "LDA": 24.2}, {"member": "n = 6 in 8 formula units, Ca₂La₆Ti₂Al₆O₂₄", "note": "As the cell repeats, its remaining Ca and Ti atoms form endless rows of sites under 4 Å apart.", "r²SCAN+rVV10": 31.1, "PBEsol": 28.4, "LDA": 30.8}], "agreement": {"margin": 0.4, "all methods": {"on_each_member's_sign": {"agree": 5, "disagree": 0, "too_close_to_tell": 1}, "on_each_pair's_order": {"agree": 15, "disagree": 0}}, "PBEsol against r²SCAN+rVV10": {"on_each_member's_sign": {"agree": 5, "disagree": 0, "too_close_to_tell": 1}, "on_each_pair's_order": {"agree": 15, "disagree": 0}, "mean_difference": -1.38, "mean_absolute_difference_as_percent_of_the_mean_size": 9.6, "mean_absolute_difference_in_changes_between_members_as_percent_of_their_mean_size": 7.4}, "LDA against r²SCAN+rVV10": {"on_each_member's_sign": {"agree": 6, "disagree": 0}, "on_each_pair's_order": {"agree": 15, "disagree": 0}, "mean_difference": 1.88, "mean_absolute_difference_as_percent_of_the_mean_size": 13.7, "mean_absolute_difference_in_changes_between_members_as_percent_of_their_mean_size": 11.4}}}, {"quantity": "the permittivity between fields of ±1 MV/cm along the most polarisable axis", "methods_and_checks": [{"for": ["n = 0"], "about": "DFT in VASP at 0 K, in small ordered cells, from structures that the learned potential PET-MAD proposed. Each functional has its own relaxations. Of the checks against measurements that bear on such cells, r²SCAN+rVV10 passed none and missed 1, as the members' records say."}, {"for": ["n = 1 in 8 formula units, Ca₇LaTi₇AlO₂₄", "n = 2 in 8 formula units, Ca₆La₂Ti₆Al₂O₂₄", "n = 3 in 8 formula units, Ca₅La₃Ti₅Al₃O₂₄", "n = 4 in 8 formula units, Ca₄La₄Ti₄Al₄O₂₄"], "about": "DFT in VASP at 0 K, in small ordered cells, from structures that the learned potential PET-MAD proposed. Each functional has its own relaxations. Of the checks against measurements that bear on such cells, r²SCAN+rVV10 passed none and missed 1, as the members' records say. A doped cell is one arrangement in one shape of cell, either of which can decide the sign of a change."}, {"for": ["n = 6 in 8 formula units, Ca₂La₆Ti₂Al₆O₂₄"], "about": "DFT in VASP at 0 K, in small ordered cells, from structures that the learned potential PET-MAD proposed. Each functional has its own relaxations. For such cells it has no check against measurements. A doped cell is one arrangement in one shape of cell, either of which can decide the sign of a change."}], "members": [{"member": "n = 0", "note": "Its own record lists a doubt.", "r²SCAN+rVV10": 191.0, "PBEsol": 208.0, "LDA": 149.0}, {"member": "n = 1 in 8 formula units, Ca₇LaTi₇AlO₂₄", "note": "Its own record lists a doubt.", "r²SCAN+rVV10": 137.0, "PBEsol": 149.0, "LDA": 111.0}, {"member": "n = 2 in 8 formula units, Ca₆La₂Ti₆Al₂O₂₄", "note": "As the cell repeats, its added La and Al atoms form endless rows of sites under 4 Å apart. Its own record lists a doubt.", "r²SCAN+rVV10": 80.7, "PBEsol": 86.4, "LDA": 68.6}, {"member": "n = 3 in 8 formula units, Ca₅La₃Ti₅Al₃O₂₄", "note": "As the cell repeats, its added La and Al atoms form endless sheets of sites under 4 Å apart. Its own record lists a doubt.", "r²SCAN+rVV10": 66.4, "PBEsol": 71.7, "LDA": 58.3}, {"member": "n = 4 in 8 formula units, Ca₄La₄Ti₄Al₄O₂₄", "note": "As the cell repeats, its added La and Al atoms form an endless network of sites under 4 Å apart. Its own record lists a doubt.", "r²SCAN+rVV10": 47.0, "PBEsol": 50.4, "LDA": 43.9}, {"member": "n = 6 in 8 formula units, Ca₂La₆Ti₂Al₆O₂₄", "note": "As the cell repeats, its remaining Ca and Ti atoms form endless rows of sites under 4 Å apart.", "r²SCAN+rVV10": 37.0, "PBEsol": 40.8, "LDA": 37.2}], "agreement": {"margin": 4.5, "all methods": {"on_each_member's_sign": {"agree": 6, "disagree": 0}, "on_each_pair's_order": {"agree": 15, "disagree": 0}}, "PBEsol against r²SCAN+rVV10": {"on_each_member's_sign": {"agree": 6, "disagree": 0}, "on_each_pair's_order": {"agree": 15, "disagree": 0}, "mean_difference": 7.87, "mean_absolute_difference_as_percent_of_the_mean_size": 8.4, "mean_absolute_difference_in_changes_between_members_as_percent_of_their_mean_size": 8.8}, "LDA against r²SCAN+rVV10": {"on_each_member's_sign": {"agree": 6, "disagree": 0}, "on_each_pair's_order": {"agree": 15, "disagree": 0}, "mean_difference": -15.2, "mean_absolute_difference_as_percent_of_the_mean_size": 16.4, "mean_absolute_difference_in_changes_between_members_as_percent_of_their_mean_size": 26.9}}}, {"quantity": "the gap, in eV", "methods_and_checks": [{"for": ["n = 0"], "about": "DFT in VASP at 0 K, in small ordered cells, from structures that the learned potential PET-MAD proposed. Each functional has its own relaxations, but for the hybrids and any G₀W₀, which are on the r²SCAN+rVV10 structures. Of the checks against measurements that bear on such cells, HSE06 passed 1 and missed none, as the members' records say."}, {"for": ["n = 1 in 8 formula units, Ca₇LaTi₇AlO₂₄", "n = 2 in 8 formula units, Ca₆La₂Ti₆Al₂O₂₄", "n = 3 in 8 formula units, Ca₅La₃Ti₅Al₃O₂₄", "n = 4 in 8 formula units, Ca₄La₄Ti₄Al₄O₂₄", "n = 6 in 8 formula units, Ca₂La₆Ti₂Al₆O₂₄"], "about": "DFT in VASP at 0 K, in small ordered cells, from structures that the learned potential PET-MAD proposed. Each functional has its own relaxations, but for the hybrids and any G₀W₀, which are on the r²SCAN+rVV10 structures. Of the checks against measurements that bear on such cells, HSE06 passed 1 and missed none, as the members' records say. A doped cell is one arrangement in one shape of cell, either of which can decide the sign of a change."}], "members": [{"member": "n = 0", "note": "Its own record lists a doubt.", "r²SCAN+rVV10": 2.84, "PBEsol": 2.43, "LDA": 2.42, "HSE06": 3.97, "dielectric-dependent hybrid": 3.86}, {"member": "n = 1 in 8 formula units, Ca₇LaTi₇AlO₂₄", "note": "Its own record lists a doubt.", "r²SCAN+rVV10": 2.68, "PBEsol": 2.33, "LDA": 2.32, "HSE06": 3.83, "dielectric-dependent hybrid": 3.82}, {"member": "n = 2 in 8 formula units, Ca₆La₂Ti₆Al₂O₂₄", "note": "As the cell repeats, its added La and Al atoms form endless rows of sites under 4 Å apart. Its own record lists a doubt.", "r²SCAN+rVV10": 2.62, "PBEsol": 2.27, "LDA": 2.23, "HSE06": 3.77, "dielectric-dependent hybrid": 3.84}, {"member": "n = 3 in 8 formula units, Ca₅La₃Ti₅Al₃O₂₄", "note": "As the cell repeats, its added La and Al atoms form endless sheets of sites under 4 Å apart. Its own record lists a doubt.", "r²SCAN+rVV10": 2.52, "PBEsol": 2.2, "LDA": 2.17, "HSE06": 3.68, "dielectric-dependent hybrid": 3.82}, {"member": "n = 4 in 8 formula units, Ca₄La₄Ti₄Al₄O₂₄", "note": "As the cell repeats, its added La and Al atoms form an endless network of sites under 4 Å apart. Its own record lists a doubt.", "r²SCAN+rVV10": 2.82, "PBEsol": 2.49, "LDA": 2.5, "HSE06": 4.0, "dielectric-dependent hybrid": 4.19}, {"member": "n = 6 in 8 formula units, Ca₂La₆Ti₂Al₆O₂₄", "note": "As the cell repeats, its remaining Ca and Ti atoms form endless rows of sites under 4 Å apart.", "r²SCAN+rVV10": 3.17, "PBEsol": 2.83, "LDA": 2.84, "HSE06": 4.37, "dielectric-dependent hybrid": 4.66}], "agreement": {"margin": 0.02, "all methods": {"on_each_member's_sign": {"agree": 6, "disagree": 0}, "on_each_pair's_order": {"agree": 10, "disagree": 0, "too_close_to_tell": 5}}, "PBEsol against r²SCAN+rVV10": {"on_each_member's_sign": {"agree": 6, "disagree": 0}, "on_each_pair's_order": {"agree": 14, "disagree": 0, "too_close_to_tell": 1}, "mean_difference": -0.35, "mean_absolute_difference_as_percent_of_the_mean_size": 12.6, "mean_absolute_difference_in_changes_between_members_as_percent_of_their_mean_size": 12.8}, "LDA against r²SCAN+rVV10": {"on_each_member's_sign": {"agree": 6, "disagree": 0}, "on_each_pair's_order": {"agree": 14, "disagree": 0, "too_close_to_tell": 1}, "mean_difference": -0.362, "mean_absolute_difference_as_percent_of_the_mean_size": 13.0, "mean_absolute_difference_in_changes_between_members_as_percent_of_their_mean_size": 17.0}, "HSE06 against r²SCAN+rVV10": {"on_each_member's_sign": {"agree": 6, "disagree": 0}, "on_each_pair's_order": {"agree": 14, "disagree": 0, "too_close_to_tell": 1}, "mean_difference": 1.16, "mean_absolute_difference_as_percent_of_the_mean_size": 41.9, "mean_absolute_difference_in_changes_between_members_as_percent_of_their_mean_size": 11.1}, "dielectric-dependent hybrid against r²SCAN+rVV10": {"on_each_member's_sign": {"agree": 6, "disagree": 0}, "on_each_pair's_order": {"agree": 10, "disagree": 0, "too_close_to_tell": 5}, "mean_difference": 1.26, "mean_absolute_difference_as_percent_of_the_mean_size": 45.3, "mean_absolute_difference_in_changes_between_members_as_percent_of_their_mean_size": 77.0}}}]}